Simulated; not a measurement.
{"formula": "LiAgRuBr6", "space_group": "P-31c", "property": "relaxed structure and formation energy", "method": {"name": "r²SCAN+rVV10", "program": "dft"}, "notes": ["A learned potential took the relaxation's first steps, and DFT finished it. No distortion of lower symmetry was looked for, except any that an order of spins or orbitals brings, so the crystal may be unstable against one.", "The hull is built from a list of measured and predicted phases of these elements, in the same method. Most of those were relaxed by a learned potential and then loosely by DFT, which in a few left the potential's cell as it was.", "In our tests the cohesive energies of 22 transition metals missed by 0.4 eV per atom on average, and a compound carries its elements' errors in proportion.", "The states at the Fermi level are averaged over about 0.1 eV.", "The formation energy is relative to bcc Li, fcc Ag, hcp Ru and solid Br₂.", "Our list of phases has no other structure of this formula, so none was compared.", "Without a U, r²SCAN+rVV10 can turn an insulating oxide or halide with moments into a metal.", "The calculation leaves out spin–orbit coupling, which is strong on Ru, and can change or remove the moments, and with them the order and any gap.", "r²SCAN+rVV10 can give a metal moments that are too large, or that the real one lacks, and can choose the wrong order."], "caution": "Some of these results are doubtful; see the notes after them.", "values": {"formation_energy_eV_per_atom": -0.669, "energy_above_hull_meV_per_atom": 8, "cohesive_energy_eV_per_atom": 2.93, "band_gap_eV": 0.0, "states_at_fermi_level_per_eV_per_atom": 0.35, "unenhanced_sommerfeld_coefficient_mJ_per_K2_per_mol_of_atoms": 0.82, "density_g_per_cm3": 5.15, "volume_Å3_per_atom": 24.89, "magnetic_order": "antiferromagnetic", "kind_of_order_is_decided_in_this_method": false, "net_moment_μB_per_formula_unit": 0.0, "dimensions_of_bonding": 3, "is_polar": false, "nearest_neighbours_Å": {"Ru–Br": 2.49, "Li–Br": 2.64, "Ag–Br": 2.81}, "neighbours": {"Li": "6 Br at 2.64 Å [LiBr₆ octahedron, angles 82 to 93°]", "Ag": "6 Br at 2.81 Å [AgBr₆ octahedron]", "Ru": "6 Br at 2.49 Å [RuBr₆ octahedron]", "Br": "1 Ru at 2.49 Å, 1 Li at 2.64 Å and 1 Ag at 2.81 Å"}, "shortest_distances_of_other_pairs_Å": {"Li–Ru": 3.79}, "lowest_mixture_of_other_formulas": [{"formula": "RuBr4", "space_group": "Pbca", "share_of_atoms": 0.444, "formation_energy_eV_per_atom": -0.344, "structure_is_by_analogy": true}, {"formula": "Ag5Br6", "space_group": "C2/m", "share_of_atoms": 0.244, "formation_energy_eV_per_atom": -0.418, "structure_is_from": "Alexandria"}, {"formula": "LiBr", "space_group": "Fm-3m", "share_of_atoms": 0.222, "formation_energy_eV_per_atom": -1.736, "structure_is_from": "the Materials Project"}, {"formula": "RuBr3", "space_group": "Pmmn", "share_of_atoms": 0.089, "formation_energy_eV_per_atom": -0.405, "structure_is_from": "the Materials Project"}], "energy_above_that_mixture_meV_per_atom": 8}, "structure": {"cell": {"a": 6.565, "c": 12.002}, "sites": [["Li", "2c", "1/3", "2/3", 0.25], ["Ag", "2b", 0, 0, 0], ["Ru", "2d", "2/3", "1/3", 0.25], ["Br", "12i", 0.0171, 0.3638, 0.6299]], "relaxed_in": "r²SCAN+rVV10", "before_relaxation": {"source": "a calculated one from the Alexandria database", "space_group": "P-31c", "cell": {"a": 6.693, "c": 12.209}, "sites": [["Li", "2c", "1/3", "2/3", 0.25], ["Ag", "2b", 0, 0, 0], ["Ru", "2d", "2/3", "1/3", 0.25], ["Br", "12i", 0.0199, 0.3672, 0.6312]]}}, "notes_on_the_results": {"notes": ["Through its 6 Br, Li shares edges with 3 Ru, and corners with 6 Ag. Through its 6 Br, Ag shares corners with 6 Li and 6 Ru. Through its 6 Br, Ru shares edges with 3 Li, and corners with 6 Ag.", "The magnetic order is undecided, since the lowest states are too close to rank with confidence.", "The Ru ions lie on a symmetry axis and, by a rough count from the net moment, may have their d level partly filled. Uniform strains that split it led to no clearly lower state, but no run started from a Jahn–Teller distortion that alternates from ion to ion. So r²SCAN+rVV10 could have missed a gap that needs such a distortion, or an order of the orbitals or charges."], "on_the_method": {"known_error": "On compounds with a large volume per atom in our tests, it missed measured formation enthalpies by 0.06 eV per atom and volumes by 1.7% on average. Its competing phases and elements may have used any of our builds. Put on one zero, their energies agreed within 0.13 meV per atom in nine of ten, but about one magnetic run in fifty ended in another state."}}, "run_times": {"relaxation_and_ground_state": ["The learned potential PET-MAD, first guess at the structure, which DFT may not use (18 atoms): 12 s on 4 vCPUs (AMD EPYC).", "r²SCAN+rVV10 single point, 4 runs (18 atoms): from 14 s (48 k-points, light settings) to 31 s (32 k-points, spin-polarised) on 4 vCPUs (Intel Xeon), summing to 89 s.", "r²SCAN+rVV10 single point, 16 runs (spin-polarised): from 8 s (18 atoms, 48 k-points, light settings) to 3.2 min (36 atoms, 128 k-points) on 16 vCPUs (Intel Xeon), summing to 8.1 min.", "r²SCAN+rVV10 relaxation, 2 runs (spin-polarised): 27 s (18 atoms, 144 k-points, 5 steps) and 72 s (36 atoms, 24 k-points, 4 steps) on 16 vCPUs (Intel Xeon).", "r²SCAN+rVV10 single point with band energies (18 atoms, 256 k-points, bands at 72 k-points, spin-polarised): 61 s on 16 vCPUs (Intel Xeon).", "Together these used 3.0 vCPU-hours."]}}